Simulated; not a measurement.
{"formula": "BaSrHfSnO6", "space_group": "F-43m", "property": "Pockels effect", "method": {"name": "r²SCAN perturbation theory for χ⁽²⁾, the Raman tensors, the Born charges and the vibrations at Γ, in a clamped cell at 0 K and at low optical frequency", "program": "The DFT code, with our own scripts for combining those by Veithen, Gonze and Ghosez's formula", "known_error": "In our tests of χ⁽²⁾, from which the electrons' part follows, on 17 crystals with gaps over 1.5 eV in r²SCAN, a main entry was typically 15% from the one measured with infrared light and at worst 3 times it, in NaNO₂, and small entries were far rougher."}, "notes": ["The electrons' response keeps r²SCAN's own gap, which is about 4.9 eV on its k-mesh, though a mesh can miss the band edges. The electrons' part of r doesn't rest on the vibrations, and is given for its own best directions.", "The values leave out spin–orbit coupling.", "The remaining notes are on the crystal's structure and ground state.", "The gap in r²SCAN is typically 20 to 30% too narrow, by our tests."], "caution": "Some of these results are doubtful; see the notes after them.", "structure": {"cell": {"a": 8.242}, "sites": [["Ba", "4a", 0, 0, 0], ["Sr", "4b", 0.5, 0.5, 0.5], ["Hf", "4c", 0.25, 0.25, 0.25], ["Sn", "4d", 0.75, 0.75, 0.75], ["O", "24g", -0.0008, 0.25, 0.25]], "relaxed_in": "r²SCAN", "starting_structure": "a calculated one from the Materials Project"}, "values": {"largest_r_pm_per_V": null, "largest_n3r_pm_per_V": null, "largest_n3r_over_the_permittivity_along_the_field_pm_per_V": null, "largest_electrons_part_pm_per_V": 0.01, "refractive_index": 2.012}, "ground_state": {"method": "r²SCAN", "program": "dft", "energy_above_hull_meV_per_atom": 19, "magnetic_order": "none"}, "notes_on_the_results": {"notes": ["No r is given. A vibration at Γ is imaginary, at 106i cm⁻¹, so in r²SCAN the crystal would distort, unless zero-point motion or heat holds it. The ions' response is given only at a minimum. That vibration's kinetic energy is 100% O. Moving the atoms along the vibration at 106i cm⁻¹ would lower the space group to I-4, R3 or Cm, or further, depending on how its components are combined."]}, "run_times": {"this_property": ["r²SCAN DFPT Raman tensors and χ⁽²⁾ with their ground state (10 atoms, 3×3×3 k-mesh, 4×4×4 k-mesh for the density and further k-points of its own for the field's response): 19 s on 16 vCPUs (AMD EPYC).", "r²SCAN DFPT Γ-point phonons, permittivity and Born charges with their ground state (10 atoms, 4×4×4 k-mesh, further k-points of its own for the field's response): 55 s on 4 vCPUs (Intel Xeon).", "Together these used 8.7 vCPU-minutes."]}}